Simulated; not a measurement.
{"formula": "Sc3Ni4Ge4", "space_group": "Immm", "property": "surface energy and work function", "of": {"face": "(0 0 1)", "terminations": ["ScGe2, with Sc at 1.63 Å beneath it as cut", "Sc, with 2 Ni at 0.66 Å beneath it as cut"]}, "method": {"name": "r²SCAN on a slab", "program": "dft", "known_error": "In our r²SCAN tests, work functions were 0.2 eV too low on average and up to 0.7 (37 faces of 16 crystals), and five elements' mean surface energies within 21% of measurement; compounds' are untested."}, "notes": ["The slab has no spin, so any moment that Ni would take up at the face is left out.", "The surface stress is rough: in our test on one face of a metal, it went from 0.8 to 1.9 N/m with the mesh and the thickness.", "The cut breaks 19.6 Sc–Ge (2.81 to 2.84 Å), 11.7 Sc–Sc (3.26 to 3.67 Å) and 7.8 Ni–Ge (2.39 Å) bonds per nm², for the two new faces together.", "The slab's two sides differ, so its energy and stress are their means, and any pair of numbers is in the order of the terminations.", "The slab is bare and stoichiometric. A learned potential (PET-OMat) chose its cut and starting positions, from which r²SCAN relaxed it, with its middle held. A reconstruction may have been missed, and no other thickness was tried."], "values": {"mean_surface_energy_J_per_m2": 1.57, "work_function_eV": [4.43, 3.26], "mean_tensile_surface_stress_averaged_over_directions_N_per_m": 1.5, "outer_atoms_move_out_from_slab_middle_A": [{"Ge": 0.03, "Sc": -0.11}, {"Sc": -0.15}]}, "structure": {"cell": {"a": 3.89, "b": 6.574, "c": 12.84}, "sites": [["Sc", "2a", 0, 0, 0], ["Sc", "4j", 0.5, 0, 0.373], ["Ni", "8l", 0, 0.3033, 0.3219], ["Ge", "4h", 0, 0.1954, 0.5], ["Ge", "4i", 0, 0, 0.2187]], "relaxed_in": "r²SCAN", "starting_structure": "a calculated one from the Materials Project", "slab": {"atoms": 22, "thickness_A": 12.8, "surface_cell": {"a": 3.89, "b": 6.57, "gamma": 90.0}}}, "ground_state": {"method": "r²SCAN", "program": "dft", "energy_above_hull_meV_per_atom": 0, "magnetic_order": "none"}, "run_times": {"this_property": ["The learned potential PET-OMat, first guess at the structure, which DFT may not use (11 atoms): 12 s on 4 vCPUs (AMD EPYC).", "The learned potential PET-OMat, screening and relaxations of candidate slabs, 3 runs (at most 112 atoms): from 47 s (1 face) to 5.4 min (13 faces) on 16 vCPUs (AMD EPYC), summing to 7.3 min.", "r²SCAN relaxation in a fixed cell, 3 runs (cell with vacuum, 5 steps): from 36 s (22 atoms, 60 k-points) to 93 s (55 atoms, 20 k-points) on 16 vCPUs (AMD EPYC), summing to 3.1 min.", "r²SCAN single point, 5 runs: from 37 s (11 atoms, 1,296 k-points) to 1.8 min (55 atoms, 48 k-points, cell with vacuum) on 16 vCPUs, summing to 6.1 min.", "r²SCAN single point (11 atoms, 1,386 k-points): 4.2 min on 4 vCPUs (Intel Xeon Platinum 8488C).", "Together these used 4.7 vCPU-hours.", "These runs were for 3 cuts of its faces together."]}}